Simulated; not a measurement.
{"formula": "Rb2Pd3Se4", "space_group": "Fddd", "property": "point defect", "of": {"defect": "interstitial Se"}, "method": {"name": "HSE06 supercell at one k-point, with the atoms held where r²SCAN+rVV10 left them after a search in PBEsol, and corrected for its size", "program": "VASP 6.6.1, with our DFT code for the band gap and the permittivities, and pydefect 0.10.1 for the correction"}, "notes": ["Charges from 0 to −2 were calculated, in a supercell of 54 atoms whose images lie 11.0 Å apart. There, at one mean-value k-point, away from Γ, VASP relaxed nine defect structures with PBEsol, and then, with r²SCAN+rVV10, the best at each charge that the defect held. A relaxation stops, often at its first step in the second functional, once it is predicted to gain under 4 meV more in the first or 8 meV in the second, and that gain is counted. One that runs out of steps may have up to 50 meV left. The size correction (after Kumagai and Oba) uses a static permittivity of 8.7 to 10.7 by axis.", "Only its likeliest places were calculated, so a lower one may have been missed. Only the nearest neighbours are listed, so longer bonds may be left out."], "caution": "The crystal's structure or ground state is in some doubt; see the notes after the results.", "structure": {"origin_choice": 2, "cell": {"a": 6.36, "b": 11.051, "c": 26.861}, "sites": [["Rb", "16g", 0.125, 0.125, 0.5502], ["Pd", "8a", 0.125, 0.125, 0.125], ["Pd", "16g", 0.125, 0.125, 0.3746], ["Se", "32h", 0.1217, 0.2914, 0.0637]], "relaxed_in": "r²SCAN+rVV10", "starting_structure": "a calculated one from the Materials Project"}, "values": {"host_band_gap_eV": 1.63, "stable_charges": [0], "further_charges_may_be_stable": true, "transition_levels": []}, "ground_state": {"method": "r²SCAN+rVV10", "program": "our DFT code", "energy_above_hull_meV_per_atom": 0, "magnetic_order": "none"}, "notes_on_the_results": {"notes": ["VASP then ran HSE06 on three of the defect's structures and on the perfect cell, with the atoms held. Those are the states that were stable in r²SCAN or might become so, and the hybrid hasn't tested any other charge. The valence-band top is the perfect cell's highest level, moved by r²SCAN's step from its k-point to the true top, and the gap of 1.6 eV is HSE06's by our DFT code.", "The defect is neutral at every Fermi level, with no level found in the gap. No positive state was found to be stable in the gap. No negative state was found to be stable in the gap (though the crossing (0/−1) lies only 0.09 eV inside the conduction band).", "Counting from the valence-band top, the study from r²SCAN+rVV10's energies, in the same gap, has no level in the gap.", "At a charge of 0, it has 2 Se at 2.35 to 2.75 Å and 1 Pd at 2.44 Å, and one Se atom has moved 0.8 Å away from it.", "No run was made at a positive charge, since the search stops where PBEsol shows no level of the defect's own for more holes, so such a state isn't ruled out.", "The remaining notes are on the crystal's structure and ground state.", "At its size, the gap in r²SCAN+rVV10 is typically 20 to 40% too narrow, by our tests, and can be under half the real one."], "on_the_method": {"known_error": "This sort of defect wasn't checked systematically, but donors' levels deeper than 0.1 eV were 0.3 eV from measured ones on average, and anion vacancies' 0.5 eV."}}, "run_times": {"this_property": ["Our DFT code, r²SCAN single point, 2 runs (18 atoms): 17 s (20 k-points) and 32 s (96 k-points) on 4 vCPUs (AMD EPYC).", "Our DFT code, r²SCAN single point with band energies, 3 runs (18 atoms, 20 k-points): from 12 s (bands at 34 k-points) to 15 s (bands at 43 k-points) on 16 vCPUs (AMD EPYC), summing to 40 s.", "Our DFT code, HSE06 single point with band energies (18 atoms, 50 k-points, bands at 4 k-points): 5.9 min on 32 vCPUs (AMD EPYC).", "Our DFT code, r²SCAN single point with band energies (18 atoms, 75 k-points, bands at 4 k-points): 14 s on 4 vCPUs (AMD EPYC).", "Our DFT code, r²SCAN DFPT Γ-point phonons, permittivity and Born charges with their ground state (18 atoms, 75 k-points, further k-points of its own for the field's response): 2.0 min on 16 vCPUs (AMD EPYC).", "pydefect, finite-size charge corrections, 8 runs: 2 to 3 s each on 4 vCPUs (AMD EPYC), summing to 18 s.", "Its runs, timed or not, include those on the perfect crystal, and the semilocal search for the defect's structures."]}}